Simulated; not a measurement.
{"material": "amorphous SiO₂/largely crystalline HfO₂ with an oxide layer of 75% Ba and 25% La", "family": "dipole layers between amorphous silica and largely crystalline hafnia", "design": {"dopant": "Ba", "codopant": "La", "share": 25}, "added_cations_1e14_per_cm2": {"Ba": 5.44, "La": 1.81}, "method": "Learned potentials made this structure. NEP89 quenched the two films, and PET-MAD relaxed them, and then, with every mass set to 25 u, melted the middle of the stack at 5000 K, held it at 3200 K for 4.5 ps, cooled it to 1400 K in 9 ps and then to 100 K, and relaxed it. r²SCAN at 500 eV (PAW, Γ point, dipole correction) then relaxed it for up to 12 steps, towards 0.12 eV/Å. Atoms tagged 0 stayed where the potentials put them, and those tagged 2 moved as one body. The undoped stacks' and crystalline oxides' values were calculated beforehand in the DFT code, with the same PAW files. A threshold shift is the vacuum step of a blank, which is the same stack with a layer of HfO₂, less this stack's.", "check_against_measurements": "This method missed its check: for six elements, differences between mean shifts were 0.32 V off, where 0.25 was allowed and predicting no change gives 0.44. That supports a large change's direction, and not its size. The other quantities are unchecked. No measured shift was compared for Ba.", "limits": "There is no silicon channel, gate metal or fixed charge, and the layer was put at the interface by hand. The potentials have no explicit long-range electrostatics. PET-MAD's energies favour large dipoles more than r²SCAN's do, so it probably exaggerates differences between layers. The slab's free faces can set its gap. The melt's height is fixed by an assumed volume for each oxide, which the added thickness mostly repeats.", "note": "This is one small glass. Its step scatters from glass to glass by 0.6 to 1.2 V, depending on the layer, so only the mean of many is a prediction. A state's shares are as the DFT code divides it among the atoms, and another division would give other shares.", "zero_of_the_shifts": "The blank only adds HfO₂ to HfO₂, which should shift nothing, yet its vacuum step lies 0.26 ± 0.05 V from that of the stack with no layer, for an unknown cause. So the zero of these shifts is unsure by about that much, and those from the blank were mostly more negative than the measured ones.", "threshold_shift_of_all_cells_V": {"mean": -1.266, "standard_error": 0.076, "cells": 128, "mean_from_the_stack_with_no_layer": -1.001}, "r2SCAN": {"vacuum_step_hafnia_less_silica_eV": 1.587, "slab_gap_eV": 2.987, "highest_filled_state_shares": {"O": 0.95, "Si": 0.0, "Hf": 0.03, "Ba": 0.01, "La": 0.01}, "lowest_empty_state_shares": {"O": 0.67, "Si": 0.27, "Hf": 0.0, "Ba": 0.06, "La": 0.0}, "threshold_shift_V": -2.863, "largest_force_left_eV_per_angstrom": 0.117, "dopants": {"Ba": {"effective_coordination_number": 5.68, "oxygen_bond_angstrom": 2.725, "share_of_its_oxygens_on_Si": 0.54, "share_of_its_oxygens_on_Hf": 0.51}, "La": {"effective_coordination_number": 5.13, "oxygen_bond_angstrom": 2.389, "share_of_its_oxygens_on_Si": 0.73, "share_of_its_oxygens_on_Hf": 0.27}}, "Si_O_Si_bridges": 41, "oxygens_on_one_Si": 14, "O_O_bonds": 0}, "structure_from_the_learned_potentials": {"cell_angstrom": [10.5, 10.5, 30.0], "elements": "O O O O O O Si O Si Si Si O O O O O Si Si Si O O O O O O Si Si Si O O O Si O O O O Si O O O O Si O O O O Si Si O O Si Si O O Si O O O O O Si Si Si Si O O O Si O O O Si O O Hf O O Hf Hf Hf O O O Hf O O O O Hf O O O Hf O O Hf O O O O Hf O Hf O O Hf O O O O O O Hf Hf Hf O Hf Hf O O O Hf Hf O Hf O O O Hf O Hf O O O O O O O O Hf Hf O O Hf Ba O Ba O O O O O O La Ba Ba O La O Ba Ba", "tags": "01000110010010111010110110011101111010000110111101110000110000011010101022221112112112212212212122211122122221112211111112221112121121212122221111111111111111111", "positions_angstrom": [[2.609, 7.785, 8.395], [5.826, 5.58, 11.68], [5.663, 5.964, 8.612], [4.306, 8.141, 6.447], [8.296, 1.01, 6.283], [5.984, 7.99, 11.32], [8.735, 9.154, 13.802], [8.242, 5.737, 7.607], [5.286, 4.387, 8.546], [8.932, 3.25, 11.62], [10.488, 8.053, 6.561], [6.395, 3.799, 7.536], [1.891, 4.033, 14.449], [2.153, 3.563, 5.827], [5.185, 3.741, 9.982], [1.499, 9.95, 8.882], [1.919, 4.788, 15.889], [8.825, 5.439, 6.12], [1.294, 8.334, 9.134], [3.838, 4.085, 7.884], [4.247, 1.249, 9.773], [3.885, 9.158, 14.893], [0.274, 1.742, 6.116], [8.525, 1.986, 12.632], [4.757, 9.917, 12.556], [6.728, 1.001, 6.614], [0.624, 3.317, 6.361], [3.432, 9.973, 13.569], [7.724, 6.721, 9.929], [10.023, 8.783, 12.824], [6.477, 1.127, 8.241], [5.533, 0.429, 9.412], [0.791, 5.966, 15.865], [6.48, 10.47, 10.64], [7.489, 3.719, 11.082], [6.797, 8.0, 7.631], [0.647, 3.434, 9.536], [1.538, 8.068, 6.043], [9.853, 0.628, 8.311], [2.889, 5.972, 6.371], [6.051, 10.086, 6.19], [0.74, 9.259, 11.879], [1.372, 1.893, 9.506], [4.785, 4.361, 5.467], [3.296, 1.053, 13.837], [1.513, 4.445, 10.314], [5.934, 3.984, 11.414], [0.453, 0.556, 9.513], [9.567, 6.902, 5.823], [9.732, 2.915, 10.207], [6.141, 9.466, 11.878], [6.982, 6.702, 11.402], [9.976, 4.324, 5.791], [4.895, 9.647, 8.511], [7.15, 6.618, 8.424], [6.222, 2.207, 5.63], [0.138, 0.037, 11.0], [1.059, 8.127, 10.708], [7.487, 4.775, 5.358], [0.604, 3.731, 7.915], [3.409, 4.463, 6.35], [5.507, 8.925, 7.193], [6.265, 3.812, 5.916], [9.445, 1.603, 13.951], [1.606, 3.587, 16.98], [0.049, 7.833, 8.212], [8.954, 0.125, 14.464], [2.859, 7.511, 6.811], [7.945, 6.692, 12.654], [9.984, 9.557, 6.212], [7.3, 9.484, 13.013], [9.77, 0.587, 6.704], [8.886, 3.702, 22.628], [1.893, 8.952, 22.635], [7.136, 10.366, 23.114], [3.636, 1.306, 24.642], [0.187, 5.005, 20.923], [5.432, 1.514, 17.923], [2.036, 6.232, 20.513], [5.388, 2.453, 24.216], [1.483, 10.036, 16.08], [8.204, 4.441, 18.496], [3.642, 8.998, 24.594], [8.29, 1.002, 19.736], [5.331, 5.108, 19.016], [1.889, 6.231, 22.826], [7.139, 6.557, 24.638], [2.147, 10.299, 18.685], [7.138, 5.116, 23.112], [1.889, 3.703, 22.631], [4.551, 2.467, 19.387], [5.391, 3.7, 22.63], [3.637, 10.365, 23.117], [9.002, 9.732, 18.994], [8.888, 8.95, 22.632], [7.06, 6.294, 18.913], [0.139, 6.557, 24.64], [5.386, 0.979, 22.828], [7.138, 1.308, 24.638], [9.105, 2.521, 15.276], [3.964, 6.187, 17.812], [5.907, 6.941, 17.396], [8.887, 2.454, 24.213], [3.639, 3.748, 24.588], [3.678, 10.31, 21.053], [1.89, 7.702, 24.218], [1.888, 0.98, 22.827], [0.137, 1.308, 24.64], [3.64, 6.555, 24.638], [6.106, 2.904, 16.442], [8.943, 6.986, 19.07], [3.61, 4.888, 21.065], [0.138, 10.367, 23.116], [3.638, 5.116, 23.112], [9.13, 8.457, 20.42], [4.03, 1.077, 16.602], [5.456, 3.836, 20.537], [3.174, 9.71, 16.936], [7.164, 5.135, 20.928], [6.761, 7.788, 20.209], [3.01, 7.842, 17.471], [5.389, 7.703, 24.214], [1.888, 2.453, 24.216], [0.137, 8.998, 24.591], [5.321, 9.189, 20.406], [7.076, 10.288, 20.948], [0.475, 1.599, 13.551], [8.888, 0.977, 22.826], [1.934, 9.42, 20.411], [5.386, 8.951, 22.629], [7.951, 3.454, 16.702], [7.522, 1.501, 17.994], [5.389, 6.228, 22.823], [7.198, 2.628, 20.497], [7.136, 8.999, 24.588], [0.099, 10.136, 21.034], [7.138, 3.75, 24.59], [5.214, 10.088, 18.608], [0.135, 3.75, 24.587], [0.138, 5.118, 23.113], [8.889, 7.703, 24.217], [8.889, 6.23, 22.826], [3.403, 7.789, 20.306], [8.887, 4.023, 20.424], [3.125, 1.193, 7.678], [2.113, 9.468, 12.695], [1.876, 2.796, 19.543], [3.485, 5.339, 16.123], [9.778, 4.27, 12.476], [7.932, 5.071, 15.594], [8.656, 8.029, 14.931], [2.344, 5.452, 18.799], [0.67, 7.763, 20.19], [9.64, 5.758, 14.131], [5.896, 1.519, 14.231], [6.071, 6.786, 14.828], [5.223, 3.176, 12.562], [1.699, 1.786, 15.51], [9.778, 2.339, 19.845], [0.008, 8.125, 17.122], [2.546, 3.059, 12.178]]}, "structure_after_r2SCAN": {"cell_angstrom": [10.5, 10.5, 30.0], "elements": "O O O O O O Si O Si Si Si O O O O O Si Si Si O O O O O O Si Si Si O O O Si O O O O Si O O O O Si O O O O Si Si O O Si Si O O Si O O O O O Si Si Si Si O O O Si O O O Si O O Hf O O Hf Hf Hf O O O Hf O O O O Hf O O O Hf O O Hf O O O O Hf O Hf O O Hf O O O O O O Hf Hf Hf O Hf Hf O O O Hf Hf O Hf O O O Hf O Hf O O O O O O O O Hf Hf O O Hf Ba O Ba O O O O O O La Ba Ba O La O Ba Ba", "tags": "01000110010010111010110110011101111010000110111101110000110000011010101022221112112112212212212122211122122221112211111112221112121121212122221111111111111111111", "positions_angstrom": [[2.609, 7.785, 8.395], [5.919, 5.657, 11.609], [5.663, 5.964, 8.612], [4.306, 8.141, 6.447], [8.296, 1.01, 6.283], [6.027, 8.094, 11.375], [8.851, 9.374, 13.788], [8.242, 5.737, 7.607], [5.286, 4.387, 8.546], [9.051, 3.427, 11.598], [10.488, 8.053, 6.561], [6.395, 3.799, 7.536], [2.212, 4.352, 14.33], [2.153, 3.563, 5.827], [5.245, 3.753, 9.989], [1.502, 9.968, 8.818], [2.215, 5.17, 15.74], [8.825, 5.439, 6.12], [1.301, 8.36, 9.129], [3.838, 4.085, 7.884], [4.255, 1.262, 9.738], [4.122, 9.454, 14.861], [0.274, 1.742, 6.116], [8.637, 2.237, 12.672], [4.838, 10.106, 12.481], [6.728, 1.001, 6.614], [0.624, 3.317, 6.361], [3.546, 10.19, 13.541], [7.745, 6.818, 9.898], [10.126, 8.917, 12.816], [6.477, 1.127, 8.241], [5.543, 0.432, 9.411], [1.078, 6.337, 15.657], [6.563, 10.506, 10.577], [7.62, 3.842, 10.966], [6.797, 8.0, 7.631], [0.752, 3.464, 9.526], [1.538, 8.068, 6.043], [9.853, 0.628, 8.311], [2.889, 5.972, 6.371], [6.051, 10.086, 6.19], [0.857, 9.378, 11.883], [1.444, 1.913, 9.413], [4.785, 4.361, 5.467], [3.389, 1.267, 13.751], [1.668, 4.498, 10.205], [6.078, 4.061, 11.376], [0.498, 0.602, 9.478], [9.567, 6.902, 5.823], [9.868, 2.955, 10.237], [6.223, 9.589, 11.881], [7.04, 6.816, 11.386], [9.976, 4.324, 5.791], [4.895, 9.647, 8.511], [7.15, 6.618, 8.424], [6.222, 2.207, 5.63], [0.235, 0.124, 10.982], [1.132, 8.215, 10.717], [7.487, 4.775, 5.358], [0.604, 3.731, 7.915], [3.409, 4.463, 6.35], [5.507, 8.925, 7.193], [6.265, 3.812, 5.916], [9.622, 1.844, 13.941], [1.905, 4.016, 16.868], [0.049, 7.833, 8.212], [9.111, 0.35, 14.399], [2.859, 7.511, 6.811], [8.036, 6.856, 12.599], [9.984, 9.557, 6.212], [7.414, 9.66, 12.982], [9.77, 0.587, 6.704], [9.169, 4.273, 22.465], [2.176, 9.524, 22.472], [7.42, 10.937, 22.951], [3.92, 1.878, 24.48], [0.478, 5.565, 20.771], [5.669, 1.949, 17.822], [2.302, 6.764, 20.37], [5.671, 3.025, 24.053], [1.766, 10.401, 16.0], [8.431, 4.938, 18.316], [3.925, 9.569, 24.431], [8.62, 1.514, 19.654], [5.6, 5.595, 18.867], [2.172, 6.802, 22.663], [7.422, 7.128, 24.475], [2.414, 10.857, 18.553], [7.421, 5.687, 22.949], [2.172, 4.274, 22.468], [4.848, 2.951, 19.271], [5.674, 4.271, 22.466], [3.921, 10.937, 22.954], [9.25, 10.22, 18.848], [9.171, 9.522, 22.469], [7.311, 6.806, 18.782], [0.423, 7.128, 24.477], [5.67, 1.55, 22.665], [7.422, 1.879, 24.475], [9.386, 2.741, 15.296], [4.217, 6.632, 17.683], [6.14, 7.429, 17.254], [9.17, 3.025, 24.05], [3.923, 4.32, 24.425], [3.95, 10.876, 20.887], [2.174, 8.273, 24.055], [2.172, 1.552, 22.664], [0.421, 1.88, 24.478], [3.923, 7.126, 24.476], [6.344, 3.293, 16.322], [9.221, 7.424, 18.994], [3.908, 5.442, 20.906], [0.421, 10.938, 22.953], [3.922, 5.687, 22.949], [9.382, 8.965, 20.276], [4.278, 1.513, 16.461], [5.76, 4.341, 20.396], [3.463, 10.137, 16.895], [7.432, 5.68, 20.757], [7.036, 8.324, 20.05], [3.221, 8.285, 17.446], [5.672, 8.274, 24.051], [2.172, 3.024, 24.053], [0.421, 9.57, 24.428], [5.555, 9.679, 20.28], [7.336, 10.831, 20.787], [0.633, 1.864, 13.474], [9.171, 1.549, 22.663], [2.199, 9.966, 20.272], [5.67, 9.522, 22.466], [8.192, 3.802, 16.621], [7.761, 1.959, 17.93], [5.672, 6.799, 22.66], [7.524, 3.169, 20.376], [7.419, 9.57, 24.425], [0.367, 10.725, 20.858], [7.422, 4.321, 24.427], [5.401, 10.509, 18.43], [0.418, 4.321, 24.424], [0.421, 5.689, 22.95], [9.172, 8.274, 24.054], [9.172, 6.801, 22.663], [3.694, 8.336, 20.203], [9.176, 4.581, 20.249], [3.173, 1.184, 7.635], [2.226, 9.585, 12.7], [2.183, 3.297, 19.553], [3.753, 5.799, 15.973], [9.887, 4.522, 12.358], [8.179, 5.336, 15.405], [8.762, 8.262, 14.915], [2.601, 5.932, 18.676], [0.944, 8.311, 20.031], [9.862, 6.072, 14.012], [6.017, 1.652, 14.29], [6.232, 7.004, 14.744], [5.426, 3.259, 12.553], [1.847, 2.148, 15.485], [10.075, 2.911, 19.657], [0.325, 8.455, 17.046], [2.76, 3.234, 12.124]]}, "run_times": ["melt and quench of 2 cells with the learned potential PET-MAD, 64 runs (161 atoms): 2,527 to 5,559 s each on 4 vCPUs (AMD EPYC, Intel Xeon).", "r²SCAN relaxation, 128 runs (161 atoms): 138 to 1,475 s each on 16 vCPUs (AMD EPYC, Intel Xeon).", "HSE06 single point, 4 runs (161 atoms): 414 to 770 s each on 16 vCPUs (AMD EPYC, Intel Xeon)."]}